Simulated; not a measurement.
{"material": "amorphous SiO₂/largely crystalline HfO₂ with an oxide layer of 75% Ce and 25% Sc", "family": "dipole layers between amorphous silica and largely crystalline hafnia", "design": {"dopant": "Ce", "codopant": "Sc", "share": 25}, "added_cations_1e14_per_cm2": {"Ce": 5.44, "Sc": 1.81}, "method": "Learned potentials made this structure. NEP89 quenched the two films, and PET-MAD relaxed them, and then, with every mass set to 25 u, melted the middle of the stack at 5000 K, held it at 3200 K for 4.5 ps, cooled it to 1400 K in 9 ps and then to 100 K, and relaxed it. r²SCAN at 500 eV (PAW, Γ point, dipole correction) then relaxed it for up to 12 steps, towards 0.12 eV/Å. Atoms tagged 0 stayed where the potentials put them, and those tagged 2 moved as one body. The undoped stacks' and crystalline oxides' values were calculated beforehand in the DFT code, with the same PAW files. A threshold shift is the vacuum step of a blank, which is the same stack with a layer of HfO₂, less this stack's.", "check_against_measurements": "This method missed its check: for six elements, differences between mean shifts were 0.32 V off, where 0.25 was allowed and predicting no change gives 0.44. That supports a large change's direction, and not its size. The other quantities are unchecked. No measured shift was compared for Ce. Measured with Sc alone, in other stacks: −0.05 V for a whole film of its oxide, with fixed charge taken out (Adachi et al., ECS Transactions 11(4), 157, 2007).", "limits": "There is no silicon channel, gate metal or fixed charge, and the layer was put at the interface by hand. The potentials have no explicit long-range electrostatics. PET-MAD's energies favour large dipoles more than r²SCAN's do, so it probably exaggerates differences between layers. The slab's free faces can set its gap. The melt's height is fixed by an assumed volume for each oxide, which the added thickness mostly repeats.", "note": "This is one small glass. Its step scatters from glass to glass by 0.6 to 1.2 V, depending on the layer, so only the mean of many is a prediction. A state's shares are as the DFT code divides it among the atoms, and another division would give other shares.", "zero_of_the_shifts": "The blank only adds HfO₂ to HfO₂, which should shift nothing, yet its vacuum step lies 0.26 ± 0.05 V from that of the stack with no layer, for an unknown cause. So the zero of these shifts is unsure by about that much, and those from the blank were mostly more negative than the measured ones.", "threshold_shift_of_all_cells_V": {"mean": -0.376, "standard_error": 0.057, "cells": 125, "mean_from_the_stack_with_no_layer": -0.111}, "r2SCAN": {"vacuum_step_hafnia_less_silica_eV": -1.471, "slab_gap_eV": 1.332, "highest_filled_state_shares": {"O": 0.95, "Si": 0.01, "Hf": 0.02, "Ce": 0.01, "Sc": 0.01}, "lowest_empty_state_shares": {"O": 0.04, "Si": 0.0, "Hf": 0.0, "Ce": 0.96, "Sc": 0.0}, "threshold_shift_V": 0.724, "largest_force_left_eV_per_angstrom": 0.11, "dopants": {"Ce": {"effective_coordination_number": 5.1, "oxygen_bond_angstrom": 2.244, "share_of_its_oxygens_on_Si": 0.39, "share_of_its_oxygens_on_Hf": 0.54}, "Sc": {"effective_coordination_number": 4.49, "oxygen_bond_angstrom": 2.058, "share_of_its_oxygens_on_Si": 0.4, "share_of_its_oxygens_on_Hf": 0.6}}, "Si_O_Si_bridges": 42, "oxygens_on_one_Si": 12, "O_O_bonds": 0}, "structure_from_the_learned_potentials": {"cell_angstrom": [10.5, 10.5, 29.0], "elements": "O Si Si O Si Si O O O O O O O O Si Si O Si O O Si O Si O O O O O O O O O Si Si Si Si O Si O O O O O O O O O Si Si Si O O Si O Si Si Si O O Si O Si O O O O O O O O Si O O O O Hf O Hf Hf O O Hf O O Hf O O O O O O O O O Hf O O O O Hf Hf O Hf Hf Hf O O Hf O Hf O O Hf Hf Hf O Hf O Hf Hf O Hf O O O O O O O O O O O O Hf O O Hf O O Hf Hf O O O Ce O O O O O O O Ce Ce O O O Ce O Sc O Sc Ce O Ce O", "tags": "00111101010010011110101010000111100000111001111110000100010111100000100121211221211121122222111212121221122221222221121211111112212111122221121211111111111111111111111", "positions_angstrom": [[3.792, 8.636, 7.504], [7.759, 6.128, 5.771], [9.743, 1.162, 9.282], [7.837, 10.419, 12.43], [10.469, 8.787, 8.79], [2.128, 9.597, 10.942], [2.529, 9.743, 5.575], [4.043, 5.174, 9.691], [0.84, 8.974, 7.378], [9.677, 7.352, 8.87], [9.82, 1.981, 7.907], [0.315, 0.647, 5.887], [0.983, 8.86, 10.062], [5.934, 2.507, 5.481], [5.158, 8.145, 8.245], [6.387, 0.041, 11.682], [7.767, 4.046, 11.646], [3.156, 1.227, 8.894], [5.528, 1.243, 12.342], [5.305, 6.587, 7.863], [1.303, 4.514, 12.856], [7.894, 6.068, 7.382], [4.645, 8.058, 11.351], [7.062, 10.428, 5.435], [6.436, 2.998, 9.559], [6.581, 5.103, 5.323], [7.075, 1.338, 7.633], [5.059, 8.904, 5.198], [7.426, 7.683, 5.362], [3.096, 8.448, 11.532], [9.869, 5.991, 15.245], [6.357, 0.373, 10.063], [7.876, 3.496, 10.143], [0.003, 4.905, 5.91], [1.467, 10.311, 6.66], [2.9, 5.617, 5.704], [6.392, 8.9, 7.503], [5.436, 4.038, 5.788], [4.399, 3.849, 12.009], [4.676, 6.507, 11.814], [8.675, 2.048, 10.186], [0.161, 3.307, 5.757], [8.515, 2.015, 5.584], [5.096, 8.26, 9.813], [1.383, 2.835, 12.864], [0.428, 1.129, 10.355], [2.93, 2.534, 9.788], [8.776, 4.145, 12.925], [6.104, 1.517, 8.909], [7.073, 1.446, 6.014], [10.377, 5.223, 7.509], [4.625, 1.343, 8.212], [3.629, 8.592, 5.868], [8.656, 4.726, 9.401], [6.535, 8.962, 5.864], [9.963, 1.967, 6.287], [4.356, 5.309, 8.128], [2.221, 5.172, 11.656], [9.2, 5.596, 5.189], [3.838, 5.181, 11.306], [3.157, 0.024, 10.033], [8.275, 6.031, 15.164], [9.446, 10.073, 8.918], [1.372, 5.433, 5.236], [4.016, 4.548, 5.117], [2.956, 5.472, 7.33], [5.168, 4.098, 7.404], [2.117, 0.875, 7.734], [10.215, 4.848, 12.576], [3.246, 7.139, 5.296], [9.157, 5.873, 8.362], [3.678, 1.95, 13.96], [4.322, 7.492, 23.883], [4.291, 1.196, 20.147], [0.825, 10.306, 23.838], [6.026, 0.008, 19.732], [9.202, 1.75, 18.791], [0.824, 3.686, 22.348], [4.325, 8.938, 22.361], [6.356, 6.981, 18.831], [6.077, 5.101, 21.866], [2.448, 5.06, 19.63], [1.921, 4.958, 14.276], [0.822, 9.176, 20.293], [4.324, 3.686, 22.35], [9.675, 4.24, 18.103], [1.062, 3.784, 16.447], [6.076, 10.351, 21.876], [0.824, 5.052, 23.823], [7.822, 10.306, 23.837], [7.826, 5.053, 23.823], [2.575, 5.1, 21.867], [7.419, 2.474, 15.81], [0.822, 7.961, 16.434], [4.481, 7.917, 18.46], [7.822, 2.248, 23.879], [0.917, 6.41, 20.131], [7.822, 7.493, 23.882], [2.615, 8.794, 18.522], [6.073, 6.348, 23.453], [0.314, 9.88, 16.048], [4.322, 2.246, 23.881], [0.824, 8.94, 22.363], [2.684, 10.449, 19.729], [9.768, 0.054, 19.717], [2.575, 2.572, 22.066], [9.574, 7.825, 22.071], [7.824, 8.939, 22.362], [9.573, 10.352, 21.881], [5.85, 5.26, 19.763], [6.073, 7.825, 22.07], [2.574, 10.352, 21.879], [9.573, 6.347, 23.453], [9.572, 1.105, 23.462], [2.574, 6.348, 23.453], [2.338, 10.368, 15.464], [9.684, 5.325, 19.789], [0.824, 2.248, 23.878], [0.533, 2.693, 18.262], [6.074, 1.101, 23.46], [4.466, 9.123, 20.216], [0.86, 7.788, 18.557], [4.048, 6.335, 19.653], [10.198, 9.522, 18.076], [6.38, 1.67, 18.689], [7.884, 9.635, 20.059], [7.772, 4.409, 20.073], [9.573, 2.573, 22.068], [4.328, 10.304, 23.835], [9.357, 7.006, 18.71], [4.325, 5.052, 23.823], [2.56, 3.318, 18.433], [0.699, 3.87, 20.172], [1.085, 1.161, 19.591], [4.17, 10.06, 16.224], [9.575, 5.1, 21.866], [6.072, 2.573, 22.067], [7.823, 3.687, 22.349], [2.575, 7.826, 22.071], [4.311, 3.892, 20.239], [4.427, 2.478, 18.503], [2.574, 1.103, 23.461], [4.223, 8.134, 16.488], [0.824, 7.492, 23.882], [9.057, 2.6, 13.348], [2.227, 2.412, 15.483], [5.838, 10.457, 15.046], [7.861, 4.932, 14.012], [8.516, 9.611, 16.267], [1.718, 0.021, 12.211], [4.474, 2.359, 16.311], [5.853, 9.449, 17.996], [1.92, 6.047, 17.885], [7.712, 3.251, 17.727], [3.309, 1.98, 11.851], [0.597, 1.31, 16.726], [9.905, 10.175, 14.214], [5.708, 4.145, 18.121], [7.827, 8.002, 17.474], [3.543, 0.618, 17.886], [1.137, 5.843, 15.934], [7.722, 7.557, 14.839], [7.786, 9.492, 14.433], [10.108, 0.975, 12.474], [7.639, 5.743, 16.63], [5.83, 2.13, 14.557], [5.668, 9.091, 12.084]]}, "structure_after_r2SCAN": {"cell_angstrom": [10.5, 10.5, 29.0], "elements": "O Si Si O Si Si O O O O O O O O Si Si O Si O O Si O Si O O O O O O O O O Si Si Si Si O Si O O O O O O O O O Si Si Si O O Si O Si Si Si O O Si O Si O O O O O O O O Si O O O O Hf O Hf Hf O O Hf O O Hf O O O O O O O O O Hf O O O O Hf Hf O Hf Hf Hf O O Hf O Hf O O Hf Hf Hf O Hf O Hf Hf O Hf O O O O O O O O O O O O Hf O O Hf O O Hf Hf O O O Ce O O O O O O O Ce Ce O O O Ce O Sc O Sc Ce O Ce O", "tags": "00111101010010011110101010000111100000111001111110000100010111100000100121211221211121122222111212121221122221222221121211111112212111122221121211111111111111111111111", "positions_angstrom": [[3.792, 8.636, 7.504], [7.759, 6.128, 5.771], [9.746, 1.179, 9.28], [7.764, 10.669, 12.392], [10.474, 8.793, 8.793], [2.096, 9.662, 10.964], [2.529, 9.743, 5.575], [4.106, 5.176, 9.71], [0.84, 8.974, 7.378], [9.68, 7.359, 8.872], [9.82, 1.981, 7.907], [0.315, 0.647, 5.887], [0.991, 8.889, 10.066], [5.934, 2.507, 5.481], [5.158, 8.145, 8.245], [6.319, 0.168, 11.636], [7.734, 4.073, 11.653], [3.154, 1.256, 8.882], [5.41, 1.379, 12.2], [5.305, 6.587, 7.863], [1.261, 4.719, 12.757], [7.894, 6.068, 7.382], [4.634, 8.145, 11.357], [7.062, 10.428, 5.435], [6.441, 3.014, 9.549], [6.581, 5.103, 5.323], [7.075, 1.338, 7.633], [5.059, 8.904, 5.198], [7.426, 7.683, 5.362], [3.089, 8.544, 11.577], [9.836, 6.324, 15.088], [6.367, 0.387, 10.015], [7.868, 3.519, 10.15], [0.003, 4.905, 5.91], [1.467, 10.311, 6.66], [2.9, 5.617, 5.704], [6.392, 8.9, 7.503], [5.436, 4.038, 5.788], [4.339, 3.958, 12.139], [4.682, 6.594, 11.825], [8.695, 2.082, 10.208], [0.161, 3.307, 5.757], [8.515, 2.015, 5.584], [5.063, 8.296, 9.81], [1.356, 3.039, 12.82], [0.458, 1.199, 10.318], [2.929, 2.593, 9.735], [8.763, 4.34, 12.899], [6.1, 1.54, 8.891], [7.073, 1.446, 6.014], [10.377, 5.223, 7.509], [4.625, 1.343, 8.212], [3.629, 8.592, 5.868], [8.657, 4.738, 9.411], [6.535, 8.962, 5.864], [9.963, 1.967, 6.287], [4.356, 5.309, 8.128], [2.216, 5.315, 11.565], [9.2, 5.596, 5.189], [3.854, 5.266, 11.319], [3.131, 0.095, 10.06], [8.243, 6.393, 15.008], [9.454, 10.086, 8.941], [1.372, 5.433, 5.236], [4.016, 4.548, 5.117], [2.956, 5.472, 7.33], [5.168, 4.098, 7.404], [2.117, 0.875, 7.734], [10.181, 5.043, 12.451], [3.246, 7.139, 5.296], [9.157, 5.873, 8.362], [3.563, 1.892, 13.923], [4.282, 7.912, 23.797], [4.235, 1.597, 20.003], [0.784, 10.726, 23.752], [5.986, 0.396, 19.632], [9.14, 2.128, 18.715], [0.784, 4.107, 22.262], [4.284, 9.358, 22.275], [6.311, 7.311, 18.72], [6.036, 5.522, 21.78], [2.408, 5.443, 19.545], [1.85, 5.182, 14.187], [0.777, 9.571, 20.208], [4.283, 4.106, 22.264], [9.607, 4.607, 18.007], [1.019, 4.16, 16.389], [6.036, 10.771, 21.79], [0.783, 5.472, 23.737], [7.782, 10.726, 23.751], [7.786, 5.473, 23.737], [2.534, 5.52, 21.781], [7.21, 2.884, 15.664], [0.691, 8.294, 16.377], [4.446, 8.316, 18.38], [7.781, 2.668, 23.793], [0.874, 6.784, 20.052], [7.781, 7.913, 23.795], [2.56, 9.167, 18.439], [6.033, 6.768, 23.367], [0.176, 10.215, 16.008], [4.282, 2.666, 23.795], [0.784, 9.36, 22.277], [2.644, 10.831, 19.632], [9.719, 0.439, 19.648], [2.534, 2.992, 21.98], [9.534, 8.245, 21.985], [7.784, 9.359, 22.276], [9.532, 10.772, 21.795], [5.804, 5.611, 19.668], [6.033, 8.245, 21.984], [2.533, 10.773, 21.792], [9.533, 6.767, 23.367], [9.532, 1.525, 23.376], [2.533, 6.768, 23.367], [2.152, 10.657, 15.404], [9.632, 5.682, 19.708], [0.784, 2.668, 23.791], [0.493, 3.073, 18.178], [6.033, 1.521, 23.374], [4.423, 9.527, 20.119], [0.806, 8.155, 18.5], [4.01, 6.713, 19.529], [10.094, 9.875, 18.015], [6.316, 2.019, 18.511], [7.839, 10.041, 20.008], [7.726, 4.771, 19.985], [9.533, 2.993, 21.981], [4.288, 10.724, 23.749], [9.296, 7.379, 18.675], [4.285, 5.472, 23.737], [2.506, 3.687, 18.385], [0.648, 4.251, 20.085], [1.047, 1.525, 19.46], [4.016, 10.423, 16.037], [9.534, 5.52, 21.779], [6.032, 2.993, 21.98], [7.782, 4.107, 22.262], [2.534, 8.246, 21.985], [4.277, 4.276, 20.14], [4.362, 2.872, 18.357], [2.533, 1.523, 23.374], [4.177, 8.531, 16.401], [0.784, 7.912, 23.796], [9.128, 2.844, 13.416], [2.067, 2.778, 15.312], [5.762, 10.863, 14.959], [7.842, 5.234, 13.896], [8.439, 9.964, 16.174], [1.64, 0.1, 12.208], [4.242, 2.886, 16.131], [5.905, 9.754, 17.957], [1.851, 6.411, 17.798], [7.669, 3.569, 17.614], [3.218, 2.051, 11.804], [0.492, 1.69, 16.622], [9.825, 10.448, 14.125], [5.685, 4.498, 18.014], [7.782, 8.322, 17.413], [3.567, 0.953, 17.735], [1.081, 6.196, 15.85], [7.684, 7.892, 14.622], [7.677, 9.834, 14.363], [10.06, 1.168, 12.42], [7.609, 6.161, 16.489], [5.641, 2.522, 14.395], [5.652, 9.206, 12.066]]}, "run_times": ["melt and quench of 2 cells with the learned potential PET-MAD, 64 runs (167 atoms): 2,553 to 7,236 s each on 4 vCPUs (AMD EPYC, Intel Xeon).", "r²SCAN relaxation, 128 runs (167 atoms): 514 to 8,829 s each on 16 vCPUs (AMD EPYC, Intel Xeon).", "HSE06 single point, 4 runs (167 atoms): 463 to 1,348 s each on 16 vCPUs (AMD EPYC, Intel Xeon)."]}